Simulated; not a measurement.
{"formula": "Ca2LaIr", "space_group": "Pnma", "property": "Bader charges", "method": {"name": "r²SCAN, with Bader's analysis of the density", "program": "our DFT code", "known_error": "In our tests on over 100 crystals, our DFT code's and VASP's mean charges of an element differed by 0.01 e in the median, and by about 0.3 e at most, in perchlorates, where our DFT code's match a calculation with all the electrons."}, "notes": ["A Bader charge is not an oxidation state: in a salt it's usually smaller, and in an alloy it also counts how the atoms share the space.", "Our own script averages the atoms' charges, and gives any maximum of the density on a bond between two like atoms of a non-metal or metalloid to those atoms.", "Electrons between the atoms, as in an electride, count as an atom's unless the density has a maximum there.", "The values leave out spin–orbit coupling."], "caution": "The crystal's structure or ground state is in some doubt; see the notes after the results.", "values": {"mean_charges_e": {"Ca": 1.18, "La": 0.42, "Ir": -2.78}, "mean_basin_volumes_Å3": {"Ca": 18.1, "La": 39.4, "Ir": 47.5}}, "structure": {"cell": {"a": 7.619, "b": 9.734, "c": 6.64}, "sites": [["Ca", "8d", 0.166, 0.0699, 0.168], ["La", "4c", 0.053, 0.25, 0.6526], ["Ir", "4c", 0.3714, 0.25, 0.4854]], "relaxed_in": "r²SCAN", "starting_structure": "a calculated one from the Alexandria database"}, "ground_state": {"method": "r²SCAN", "program": "our DFT code", "energy_above_hull_meV_per_atom": 19, "magnetic_order": "none"}, "notes_on_the_results": {"notes": ["The remaining notes are on the crystal's structure and ground state.", "The crystal lies 19 meV per atom above another structure of this formula, one from OQMD in space group Cmcm."]}, "run_times": {"this_property": ["Our DFT code, r²SCAN single point with Bader charges (16 atoms, 200 k-points): 14 s on 16 vCPUs (AMD EPYC)."]}}